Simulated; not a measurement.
{"formula": "TaTcRuSi", "space_group": "F-43m", "property": "relaxed structure and formation energy", "method": {"name": "r²SCAN", "program": "dft", "known_error": "On alloys and other crystals with few anions or none in our tests, it missed measured formation enthalpies by 0.05 eV per atom and volumes by 1.5% on average. Its competing phases and elements may have used any of our builds. Put on one zero, their energies agreed within 0.13 meV per atom in nine of ten, but about one magnetic run in fifty ended in another state."}, "notes": ["A learned potential took the relaxation's first steps, and DFT finished it. No distortion of lower symmetry was looked for, except any that an order of spins or orbitals brings, so the crystal may be unstable against one.", "The values with spin–orbit coupling rest on a further run, with no atom moved. All the others leave it out.", "The hull is built from a list of measured and predicted phases of these elements, in the same method. Most of those were relaxed by a learned potential and then loosely by DFT, which in a few left the potential's cell as it was.", "In our tests the cohesive energies of 22 transition metals missed by 0.4 eV per atom on average, and a compound carries its elements' errors in proportion.", "The density takes Tc's mass number as 98.", "The states at the Fermi level are averaged over about 0.1 eV.", "Our list of phases has no other structure of this formula, so none was compared.", "Technetium has no stable isotope, so this crystal is radioactive."], "values": {"formation_energy_eV_per_atom": -0.656, "energy_above_hull_meV_per_atom": 0, "cohesive_energy_eV_per_atom": 6.95, "band_gap_eV": 0.0, "states_at_fermi_level_per_eV_per_atom": 0.05, "unenhanced_sommerfeld_coefficient_mJ_per_K2_per_mol_of_atoms": 0.11, "density_g_per_cm3": 11.92, "volume_Å3_per_atom": 14.21, "magnetic_order": "none", "formation_energy_with_spin_orbit_eV_per_atom": -0.657, "band_gap_with_spin_orbit_eV": 0.0, "states_at_fermi_level_with_spin_orbit_per_eV_per_atom": 0.05, "dimensions_of_bonding": 3, "is_polar": false, "nearest_neighbours_Å": {"Ta–Ru": 2.64, "Tc–Si": 2.64}, "neighbours": {"Ta": "4 Ru at 2.64 Å, 4 Tc at 2.64 Å and 6 Si at 3.05 Å", "Tc": "4 Si at 2.64 Å, 4 Ta at 2.64 Å and 6 Ru at 3.05 Å", "Ru": "4 Ta at 2.64 Å, 4 Si at 2.64 Å and 6 Tc at 3.05 Å", "Si": "4 Tc at 2.64 Å, 4 Ru at 2.64 Å and 6 Ta at 3.05 Å"}, "lowest_mixture_of_other_formulas": [{"formula": "RuSi", "space_group": "P2_13", "share_of_atoms": 0.5, "formation_energy_eV_per_atom": -0.66, "structure_is_from": "the Materials Project"}, {"formula": "TaTc", "space_group": "Pm-3m", "share_of_atoms": 0.5, "formation_energy_eV_per_atom": -0.58, "structure_is_from": "the Materials Project"}], "energy_above_that_mixture_meV_per_atom": -36}, "structure": {"cell": {"a": 6.103}, "sites": [["Ta", "4a", 0, 0, 0], ["Tc", "4c", 0.25, 0.25, 0.25], ["Ru", "4d", 0.75, 0.75, 0.75], ["Si", "4b", 0.5, 0.5, 0.5]], "relaxed_in": "r²SCAN", "before_relaxation": {"source": "a calculated one from the Open Quantum Materials Database", "space_group": "F-43m", "cell": {"a": 6.147}, "sites": [["Ta", "4a", 0, 0, 0], ["Tc", "4c", 0.25, 0.25, 0.25], ["Ru", "4d", 0.75, 0.75, 0.75], ["Si", "4b", 0.5, 0.5, 0.5]]}}, "notes_on_the_results": {"notes": ["The formation energy is relative to bcc Ta, hcp Tc, hcp Ru and diamond Si.", "No lower state came from starting with parallel spins.", "It has no gap, as the valence and conduction bands overlap, by at least 0.45 eV.", "With spin–orbit coupling it has no gap, as the valence and conduction bands overlap by at least 0.45 eV. Without it there is none, as they overlap by at least 0.45 eV. The two overlaps come from different k-points, so a change in them needn't all be the coupling's."]}, "run_times": {"relaxation_and_ground_state": ["The learned potential PET-MAD, first guess at the structure, which DFT may not use (4 atoms): 14 s on 4 vCPUs (AMD EPYC).", "r²SCAN single point, 4 runs (4 atoms): from 6 s (8×8×8 k-mesh, light settings) to 9 s (8×8×8 k-mesh, spin-polarised, light settings) on 4 vCPUs (Intel Xeon), summing to 30 s.", "r²SCAN relaxation, 2 runs (4 atoms): 9 s (9×9×9 k-mesh, 3 steps) and 18 s (16×16×16 k-mesh, 2 steps) on 4 vCPUs (Intel Xeon).", "r²SCAN single point with band energies, 3 runs (4 atoms, 9×9×9 k-mesh): from 7 s (bands at 5 k-points) to 26 s (bands at 413 k-points) on 4 vCPUs (Intel Xeon), summing to 42 s.", "r²SCAN single point with density of states (4 atoms, 13×13×13 k-mesh): 12 s on 4 vCPUs (Intel Xeon).", "r²SCAN+SOC single point with density of states (4 atoms, 13×13×13 k-mesh): 10 s on 16 vCPUs (Intel Xeon).", "r²SCAN+SOC single point with band energies (4 atoms, 13×13×13 k-mesh, bands at 7 k-points): 38 s on 4 vCPUs (Intel Xeon).", "Together these used 14 vCPU-minutes."]}}